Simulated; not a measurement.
{"series": "Responses to fields and strains: Hf0.5Zr0.5O2 with n Mg on cation sites and n anion vacancies, in a cell of 32 formula units, as a (001) film at 0% strain", "what_changes": "the number n", "about": "These values are gathered from the members' own records, and the series may have further members that aren't given here. A pair of members is compared in the methods that have both. The methods disagree on it if two put it in opposite orders, each by more than any stated margin, and it's otherwise too close to tell if one is within that margin. Signs are counted likewise. A percentage is null where the mean size is within the margin. Agreement between methods doesn't show that they're right.", "quantities": [{"quantity": "the polar phase's static permittivity normal to the film", "methods_and_checks": ["DFT, for one domain at 0 K, from structures that the learned potential PET-MAD proposed. Each functional has its own relaxations. Against measurements, the static permittivity of stress-free cells in r²SCAN+rVV10 had errors of −31 to +145% (8 values) in HfO2 and its alloys and −11 to +27% (6 values) in ZrO2 and its alloys."], "members": [{"member": "n = 0 (Hf16Zr16O64)", "r²SCAN+rVV10": 23.8, "r²SCAN": 24.6, "PBEsol": 24.6, "LDA": 23.0}, {"member": "n = 1 (Zr16Hf15MgO63)", "r²SCAN+rVV10": 24.5, "r²SCAN": 25.3, "PBEsol": 25.4, "LDA": 24.0}, {"member": "n = 2 (Hf15Zr15Mg2O62)", "r²SCAN+rVV10": 26.3, "r²SCAN": 26.4, "PBEsol": 26.9, "LDA": 26.9}], "agreement": {"margin": 0.3, "all methods": {"on_each_member's_sign": {"agree": 3, "disagree": 0}, "on_each_pair's_order": {"agree": 3, "disagree": 0}}, "r²SCAN against r²SCAN+rVV10": {"on_each_member's_sign": {"agree": 3, "disagree": 0}, "on_each_pair's_order": {"agree": 3, "disagree": 0}, "mean_difference": 0.567, "mean_absolute_difference_as_percent_of_the_mean_size": 2.3, "mean_absolute_difference_in_changes_between_members_as_percent_of_their_mean_size": 28.0}, "PBEsol against r²SCAN+rVV10": {"on_each_member's_sign": {"agree": 3, "disagree": 0}, "on_each_pair's_order": {"agree": 3, "disagree": 0}, "mean_difference": 0.767, "mean_absolute_difference_as_percent_of_the_mean_size": 3.1, "mean_absolute_difference_in_changes_between_members_as_percent_of_their_mean_size": 12.0}, "LDA against r²SCAN+rVV10": {"on_each_member's_sign": {"agree": 3, "disagree": 0}, "on_each_pair's_order": {"agree": 3, "disagree": 0}, "mean_difference": -0.233, "mean_absolute_difference_as_percent_of_the_mean_size": 2.5, "mean_absolute_difference_in_changes_between_members_as_percent_of_their_mean_size": 56.0}}}, {"quantity": "the polar phase's e33, in C/m²", "methods_and_checks": ["DFT, for one domain at 0 K, from structures that the learned potential PET-MAD proposed. Each functional has its own relaxations. Signs are for an axis along the polarisation, as counted from the fluorite structure. This quantity wasn't checked against measurements in HfO2 or ZrO2."], "members": [{"member": "n = 0 (Hf16Zr16O64)", "r²SCAN+rVV10": -1.52, "r²SCAN": -1.38, "PBEsol": -1.44, "LDA": -1.61}, {"member": "n = 1 (Zr16Hf15MgO63)", "r²SCAN+rVV10": -1.34, "r²SCAN": -1.21, "PBEsol": -1.27, "LDA": -1.44}, {"member": "n = 2 (Hf15Zr15Mg2O62)", "r²SCAN": -0.67, "LDA": -0.76}]}, {"quantity": "the polar phase's d33 with its plane clamped, in pm/V", "methods_and_checks": ["DFT, for one domain at 0 K, from structures that the learned potential PET-MAD proposed. Each functional has its own relaxations. Signs are for an axis along the polarisation, as counted from the fluorite structure. This quantity wasn't checked against measurements in HfO2 or ZrO2."], "members": [{"member": "n = 0 (Hf16Zr16O64)", "r²SCAN+rVV10": -3.88, "r²SCAN": -3.49, "PBEsol": -3.83, "LDA": -4.16}, {"member": "n = 1 (Zr16Hf15MgO63)", "r²SCAN+rVV10": -3.43, "r²SCAN": -3.11, "PBEsol": -3.4, "LDA": -3.72}, {"member": "n = 2 (Hf15Zr15Mg2O62)", "r²SCAN": -1.69, "PBEsol": -1.93, "LDA": -1.87}]}, {"quantity": "the tetragonal phase's static permittivity normal to the film, with its fourfold axis in the film's plane", "methods_and_checks": ["DFT, for one domain at 0 K, from structures that the learned potential PET-MAD proposed. Each functional has its own relaxations. Against measurements, the static permittivity of stress-free cells in r²SCAN+rVV10 had errors of −31 to +145% (8 values) in HfO2 and its alloys and −11 to +27% (6 values) in ZrO2 and its alloys."], "members": [{"member": "n = 0 (Hf16Zr16O64)", "r²SCAN+rVV10": 91.2, "r²SCAN": 117.8, "PBEsol": 100.1, "LDA": 71.7}, {"member": "n = 1 (Zr16Hf15MgO63)", "note": "Its own record lists a doubt. In r²SCAN+rVV10 the tetragonal cell would deform if it were wholly free, so its permittivity is only that of a held cell. The other methods weren't tested for that. The tetragonal phase's ions don't respond linearly to fields of ±1 MV/cm in r²SCAN+rVV10, so its linear values may hold only for much smaller ones.", "r²SCAN+rVV10": 96.3, "r²SCAN": 140.5, "PBEsol": 99.3, "LDA": 66.9}, {"member": "n = 2 (Hf15Zr15Mg2O62)", "note": "In every method the tetragonal cell has distorted with the cell's own period, and only 53 to 71% of the Hf and Zr that could have eight bonds keep them. That can halve its permittivity.", "r²SCAN+rVV10": 40.3, "r²SCAN": 36.7, "PBEsol": 41.8, "LDA": 37.1}], "agreement": {"margin": 0.7, "all methods": {"on_each_member's_sign": {"agree": 3, "disagree": 0}, "on_each_pair's_order": {"agree": 2, "disagree": 1}}, "r²SCAN against r²SCAN+rVV10": {"on_each_member's_sign": {"agree": 3, "disagree": 0}, "on_each_pair's_order": {"agree": 3, "disagree": 0}, "mean_difference": 22.4, "mean_absolute_difference_as_percent_of_the_mean_size": 32.7, "mean_absolute_difference_in_changes_between_members_as_percent_of_their_mean_size": 85.4}, "PBEsol against r²SCAN+rVV10": {"on_each_member's_sign": {"agree": 3, "disagree": 0}, "on_each_pair's_order": {"agree": 2, "disagree": 1}, "mean_difference": 4.47, "mean_absolute_difference_as_percent_of_the_mean_size": 5.9, "mean_absolute_difference_in_changes_between_members_as_percent_of_their_mean_size": 13.2}, "LDA against r²SCAN+rVV10": {"on_each_member's_sign": {"agree": 3, "disagree": 0}, "on_each_pair's_order": {"agree": 2, "disagree": 1}, "mean_difference": -17.4, "mean_absolute_difference_as_percent_of_the_mean_size": 22.9, "mean_absolute_difference_in_changes_between_members_as_percent_of_their_mean_size": 46.8}}}, {"quantity": "the monoclinic phase's static permittivity normal to the film, with its long axis (when stress-free) along the film's normal and its twofold axis in the film's plane", "methods_and_checks": ["DFT, for one domain at 0 K, from structures that the learned potential PET-MAD proposed. Each functional has its own relaxations. Against measurements, the static permittivity of stress-free cells in r²SCAN+rVV10 had errors of −31 to +145% (8 values) in HfO2 and its alloys and −11 to +27% (6 values) in ZrO2 and its alloys."], "members": [{"member": "n = 0 (Hf16Zr16O64)", "r²SCAN+rVV10": 15.4, "r²SCAN": 15.8, "PBEsol": 16.1, "LDA": 15.2}, {"member": "n = 1 (Zr16Hf15MgO63)", "r²SCAN+rVV10": 15.4, "r²SCAN": 15.8, "PBEsol": 16.1, "LDA": 15.2}, {"member": "n = 2 (Hf15Zr15Mg2O62)", "r²SCAN+rVV10": 15.3, "r²SCAN": 15.7, "PBEsol": 16.0, "LDA": 15.1}], "agreement": {"margin": 0.2, "all methods": {"on_each_member's_sign": {"agree": 3, "disagree": 0}, "on_each_pair's_order": {"agree": 0, "disagree": 0, "too_close_to_tell": 3}}, "r²SCAN against r²SCAN+rVV10": {"on_each_member's_sign": {"agree": 3, "disagree": 0}, "on_each_pair's_order": {"agree": 0, "disagree": 0, "too_close_to_tell": 3}, "mean_difference": 0.4, "mean_absolute_difference_as_percent_of_the_mean_size": 2.6, "mean_absolute_difference_in_changes_between_members_as_percent_of_their_mean_size": null}, "PBEsol against r²SCAN+rVV10": {"on_each_member's_sign": {"agree": 3, "disagree": 0}, "on_each_pair's_order": {"agree": 0, "disagree": 0, "too_close_to_tell": 3}, "mean_difference": 0.7, "mean_absolute_difference_as_percent_of_the_mean_size": 4.6, "mean_absolute_difference_in_changes_between_members_as_percent_of_their_mean_size": null}, "LDA against r²SCAN+rVV10": {"on_each_member's_sign": {"agree": 3, "disagree": 0}, "on_each_pair's_order": {"agree": 0, "disagree": 0, "too_close_to_tell": 3}, "mean_difference": -0.2, "mean_absolute_difference_as_percent_of_the_mean_size": 1.3, "mean_absolute_difference_in_changes_between_members_as_percent_of_their_mean_size": null}}}]}